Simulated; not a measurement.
{"formula": "Mg2VN3", "space_group": "C2/c", "property": "spin–orbit splittings at the band edges", "method": {"name": "r²SCAN with spin–orbit coupling", "program": "dft", "known_error": "In our tests on 11 semiconductors with no atom heavier than tellurium, r²SCAN's split-off energies were typically 5% under the measured ones (in Carrier and Wei, arXiv:cond-mat/0403409), while its gaps are usually too narrow, and its spin splittings have had only one test against measurement (Sakano et al., arXiv:1205.3005)."}, "notes": ["The bands, and so the gap, were made self-consistent with spin–orbit coupling, with no atom moved.", "The crystal has an inversion, which with time reversal keeps every level twofold, so no band's spins are split.", "Coordinates of k are in the reciprocal axes of the conventional cell."], "caution": "The crystal's structure or ground state is in some doubt; see the notes after the results.", "values": {"r²SCAN_gap_without_the_coupling_eV": 0.72, "r²SCAN_gap_with_the_coupling_eV": 0.72, "valence_top_at": "Γ", "conduction_bottom_at": "near k = (0.58, 0, −0.25)", "valence_spin_splitting_meV": 0, "valence_spin_splitting_coefficient_α_eV_Å": 0, "conduction_spin_splitting_meV": 0, "conduction_spin_splitting_coefficient_α_eV_Å": 0}, "structure": {"cell": {"a": 9.304, "b": 5.967, "c": 5.461, "beta": 118.22}, "sites": [["Mg", "8f", 0.1669, 0.0834, 0.0819], ["V", "4e", 0, 0.4157, 0.25], ["N", "4e", 0, 0.117, 0.25], ["N", "8f", 0.1505, 0.4347, 0.0602]], "relaxed_in": "r²SCAN", "starting_structure": "a guess, made by putting other elements into another crystal's structure, and relaxing or resizing it with learned potentials"}, "ground_state": {"method": "r²SCAN", "program": "dft", "energy_above_hull_meV_per_atom": 21, "magnetic_order": "none"}, "notes_on_the_results": {"notes": ["Without the coupling, neither edge is a threefold level that lies clear of the other bands, so no split-off energy is given.", "The remaining notes are on the crystal's structure and ground state.", "The crystal lies 21 meV per atom above another structure of this formula, one from the Materials Project in space group Cmc2_1.", "At its size, the gap in r²SCAN is typically 20 to 40% too narrow, by our tests, and can be under half the real one."]}, "run_times": {"this_property": ["r²SCAN+SOC single point with band energies (12 atoms, 5×5×5 k-mesh, with a search for the band edges over many further k-points): 10 s on 16 vCPUs (AMD EPYC)."]}}